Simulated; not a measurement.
{"formula": "MnCuZn4", "space_group": "P4/mmm", "property": "relaxed structure and formation energy", "method": {"name": "r²SCAN", "program": "dft", "known_error": "On magnetic metals in our tests, it missed measured formation enthalpies by 0.08 eV per atom and volumes by 2% on average. Its competing phases and elements may have used any of our builds. Put on one zero, their energies agreed within 0.13 meV per atom in nine of ten, but about one magnetic run in fifty ended in another state."}, "notes": ["A learned potential took the relaxation's first steps, and DFT finished it. No distortion of lower symmetry was looked for, except any that an order of spins or orbitals brings, so the crystal may be unstable against one.", "The hull is built from a list of measured and predicted phases of these elements, in the same method. Most of those were relaxed by a learned potential and then loosely by DFT, which in a few left the potential's cell as it was.", "In our tests the cohesive energies of 22 transition metals missed by 0.4 eV per atom on average, and a compound carries its elements' errors in proportion.", "The states at the Fermi level are averaged over about 0.1 eV.", "A label such as Zn1 counts that element's sites, in the structure's order.", "The formation energy is relative to antiferromagnetic δ-Mn (lower in r²SCAN than its usual form), fcc Cu and hcp Zn.", "Our list of phases has no other structure of this formula, so none was compared.", "r²SCAN can give a metal moments that are too large, or that the real one lacks, and can choose the wrong order."], "structure": {"cell": {"a": 2.841, "c": 10.085}, "sites": [["Mn", "1a", 0, 0, 0], ["Cu", "1d", 0.5, 0.5, 0.5], ["Zn", "2g", 0, 0, 0.3476], ["Zn", "2h", 0.5, 0.5, 0.177]], "relaxed_in": "r²SCAN", "before_relaxation": {"source": "a calculated one from the Alexandria database", "space_group": "P4/mmm", "cell": {"a": 2.746, "c": 10.964}, "sites": [["Mn", "1a", 0, 0, 0], ["Cu", "1d", 0.5, 0.5, 0.5], ["Zn", "2g", 0, 0, 0.3408], ["Zn", "2h", 0.5, 0.5, 0.1626]]}}, "values": {"formation_energy_eV_per_atom": -0.074, "energy_above_hull_meV_per_atom": 39, "cohesive_energy_eV_per_atom": 2.24, "band_gap_eV": 0.0, "states_at_fermi_level_per_eV_per_atom": 0.31, "unenhanced_sommerfeld_coefficient_mJ_per_K2_per_mol_of_atoms": 0.73, "density_g_per_cm3": 7.75, "volume_Å3_per_atom": 13.57, "magnetic_order": "ferromagnetic", "kind_of_order_is_decided_in_this_method": true, "net_moment_μB_per_formula_unit": 3.77, "dimensions_of_bonding": 3, "is_polar": false, "nearest_neighbours_Å": {"Cu–Zn": 2.53, "Zn–Zn": 2.65, "Mn–Zn": 2.69}, "neighbours": {"Mn": "8 Zn at 2.69 Å and 4 Mn at 2.84 Å [cuboctahedron]", "Cu": "8 Zn at 2.53 Å and 4 Cu at 2.84 Å", "Zn1": "4 Cu at 2.53 Å and 8 Zn (4 at 2.65 and 4 at 2.84 Å)", "Zn2": "8 Zn (4 at 2.65 and 4 at 2.84 Å) and 4 Mn at 2.69 Å"}, "lowest_mixture_of_other_formulas": [{"formula": "Cu5Zn8", "space_group": "I-43m", "share_of_atoms": 0.433, "formation_energy_eV_per_atom": -0.126, "structure_is_from": "the Materials Project"}, {"formula": "MnZn2", "space_group": "P6_3/mmc", "share_of_atoms": 0.3, "formation_energy_eV_per_atom": -0.105, "structure_is_by_analogy": true}, {"formula": "MnZn3", "space_group": "Pm-3m", "share_of_atoms": 0.267, "formation_energy_eV_per_atom": -0.101, "structure_is_from": "the Materials Project"}], "energy_above_that_mixture_meV_per_atom": 39}, "run_times": {"relaxation_and_ground_state": ["The learned potential PET-OMat, first guess at the structure, which DFT may not use (6 atoms): 8 s on 4 vCPUs (AMD EPYC).", "r²SCAN single point, 14 runs (spin-polarised): from 9 s (6 atoms, 128 k-points) to 27 s (6 atoms, 1,296 k-points) on 4 vCPUs (AMD EPYC), summing to 3.8 min.", "r²SCAN single point, 7 runs (spin-polarised): from 6 s (12 atoms, 288 k-points, light settings) to 28 s (24 atoms, 144 k-points, light settings) on 16 vCPUs (AMD EPYC), summing to 2.2 min.", "r²SCAN relaxation, 7 runs (spin-polarised): from 9 s (6 atoms, 484 k-points, 7 steps) to 21 s (6 atoms, 1,296 k-points, 7 steps) on 16 vCPUs (AMD EPYC), summing to 1.8 min.", "r²SCAN single point with band energies (6 atoms, 1,296 k-points, bands at 256 k-points, spin-polarised): 15 s on 16 vCPUs (AMD EPYC).", "Together these used 84 vCPU-minutes."]}}